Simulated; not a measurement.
{"film": "amorphous InGaZnO₄ of low density (5.24 g/cm³)", "defect": "one added H", "method": "Plane-wave PAW DFT in VASP 6.6.1, with the potentials In_d, Ga_d_GW, Zn, O and H, at 450 eV, in a periodic amorphous cell of about 72 metal atoms, made self-consistent at the one k-point (¼, ¼, ¼). Each run begins with a rough one in PBEsol, which in a charged cell gives a BRMIX warning, as it starts from neutral atoms. Every run is a single point at a structure that r²SCAN relaxed in our DFT code, in a cell that a learned potential had quenched. A defect's structure is a minimum from a search about one site. It needn't be the lowest there, nor its charge the stable one. The cell has one defect for about 100 O, and a uniform background cancels any charge. Its O are matched to the perfect film's by the least movement, which also names any vacant site, and a distance from the defect is from the nearest of that site and its H. r²SCAN and LAK are meta-GGAs, and HSE06 is a screened hybrid. A quadrupole coupling, as NMR sees it, is C_Q = eQV_zz/h, where V_zz is the largest principal value in size of the electric field gradient at the nucleus, with the atoms at rest and no spin. η is that tensor's asymmetry, from 0 to 1, and near 1 the sign of C_Q means little. Q is 2.85783 for ²H, −25.58 for ¹⁷O, 772 for ¹¹⁵In, 107 for ⁷¹Ga and 122 for ⁶⁷Zn, in mb (Pyykkö, Mol. Phys. 116, 1328, 2018), the last good to 8%. The cores are frozen, so their polarisation is left out. The atoms described are any H, any hydroxyl's O, the nearest metal to any H on metal and, where electrons are trapped, the nearby metal or pair of metals whose spheres gain most s electrons in r²SCAN. Beside an H, those must also match the metals that hold the electrons in our DFT code. If that leaves no O or no metal, the most changed one is added, which is that within 4 Å whose 1s level the defect moves most, up or down. In, Ga and Zn count as bonded to O within 2.65, 2.35 and 2.5 Å, and to H within 2.45, 2.2 and 2.25, and H to O within 1.3.", "film's_making": "The film is modelled by 8 cubic, periodic and stoichiometric cells of 168 atoms, with no surface and no hydrogen of their own. A learned potential cooled each from a melt, at 10 K/ps from 1,900 to 700 K, in a swollen box that it then released, which left it less dense, with wider voids. r²SCAN relaxed the cells to zero pressure, though a cube keeps a shear stress of about 1 GPa, and aged them: it put a vacancy (neutral, and +2) or a proton at each O, or a hydride beside each metal atom, relaxed, undid that and relaxed again, and kept any form that was over 0.04 eV lower with no O–O or metal–metal bond. A wider search can still find lower ones. A sputtered or ALD film isn't made so, and its structure may differ.", "known_errors": "Against PySCF's r²SCAN with all electrons in 11 small molecules, the gradients at In, Ga and Zn were on average 10 to 12% too small with the usual potentials, and 2 to 4% with semicore ones, which free the next s and p shells. With either they were about 4% too small at O, and 3% too large at H. In four cells of amorphous InGaZnO₄, semicore potentials raised In's by 10%, Ga's by 9% and Zn's by 4%. No value here is corrected for that. In five defects' cells with the usual potentials, a cutoff of 600 eV or four k-points moved an element's in r²SCAN by under 1% on average. No larger cell was tried, and no second code has repeated a film.", "lab_check": "Against seven measured couplings of Zn, Ga and O in crystalline oxides and hydroxides, r²SCAN's median miss was 20%, which misses our bar of 15%, LAK's 20% and HSE06's 18%. r²SCAN's were 20 to 26% too small at three Ga, 43% at the one Zn, and up to 17% too large at three O. With semicore potentials, which we tried afterwards, its median miss was 18%. We found none at In or H, or in a film.", "series": "Quadrupole couplings: added H atoms in amorphous InGaZnO₄ of low density (5.24 g/cm³)", "cell": {"name": "cell 4, site 93", "atoms_with_no_defect": "In24 Ga24 Zn24 O96", "side_Å": 13.5, "film's_density_g/cm³": 5.24}, "charge": "−1", "hydrogen_is": "a hydroxyl", "atoms_within_4_Å_of_the_defect_or_described_below,_by_their_numbers_in_this_cell,_xyz_in_Å": "H 168: 0.00 0.00 0.00; O 151: 0.78 0.59 -0.05; O 116: -1.37 -1.37 -0.25; O 93: -0.13 -0.12 -2.51; Ga 38: 1.55 0.61 -1.89; Ga 26: -0.65 -1.80 -1.92; In 19: 0.42 2.71 0.13; Ga 37: -2.26 0.50 2.36; Zn 68: -3.20 -0.52 -0.68; Zn 71: -0.05 1.17 3.11; O 100: 1.56 2.47 -1.63; O 117: 0.77 -2.89 -1.56; O 115: 3.11 -0.38 -1.38; Ga 27: -2.19 -2.40 1.05; O 92: 0.92 2.60 2.13; O 129: -1.53 3.20 -0.34; Zn 53: 2.46 -2.14 -1.49; O 155: -3.43 0.84 0.71; O 153: -2.47 -1.37 2.53; Zn 48: -1.71 0.77 -3.31", "about_this_form": ["Its H is bonded as at charge +1, and metals nearby trap the two further electrons. Except in Ga-rich films with no In, such forms nearly always lie over their site's form at +1 in HSE06, even with the Fermi level at the conduction edge.", "The film doesn't go back once this defect is undone, so its changes include a lasting rearrangement."], "nuclei": [{"nucleus": "²H of atom 168", "is": "a hydroxyl's H", "neighbours_(and_how_many_O_each_metal_has)": "nearest O at 0.974 and 1.96 Å; its O has Ga at 2.00 Å (5 O), In at 2.16 Å (5 O)", "C_Q_MHz": {"r²SCAN": 0.265, "LAK": 0.265, "HSE06": 0.266}, "η": {"r²SCAN": 0.06, "LAK": 0.07, "HSE06": 0.06}}, {"nucleus": "¹⁷O of atom 151", "is": "a hydroxyl's O", "neighbours_(and_how_many_O_each_metal_has)": "Ga at 2.00 Å (5 O), In at 2.16 Å (5 O); H at 0.974 Å", "from_the_defect_Å": 0.97, "in_the_perfect_film": "Ga at 1.78 Å (4 O), Zn at 1.88 Å (4 O), In at 2.31 Å (5 O)", "moved_from_there_Å": 2.51, "in_the_perfect_film_in_r²SCAN": {"C_Q_MHz": 5.12, "η": 0.7}, "C_Q_MHz": {"r²SCAN": -5.97, "LAK": -6.12, "HSE06": -6.04}, "η": {"r²SCAN": 0.88, "LAK": 0.77, "HSE06": 0.88}}, {"nucleus": "⁷¹Ga of atom 37", "is": "a metal with a share of the trapped electrons", "neighbours": "O at 1.90, 1.91 and 2.06 Å; nearest metal Zn at 2.42 Å", "from_the_defect_Å": 3.3, "in_the_perfect_film": "O at 1.78, 1.86, 1.87 and 1.92 Å; nearest metal In at 3.04 Å", "moved_from_there_Å": 0.39, "s_electrons_gained_in_r²SCAN": 0.14, "in_the_perfect_film_in_r²SCAN": {"C_Q_MHz": -26.4, "η": 0.62}, "C_Q_MHz": {"r²SCAN": -35.0, "LAK": -35.7, "HSE06": -36.4}, "η": {"r²SCAN": 0.52, "LAK": 0.51, "HSE06": 0.51}}], "other_atoms_within_4_Å": {"columns": "the atom (and its neighbours), its distance from the defect in Å, C_Q in MHz in the perfect film in r²SCAN, the same here in r²SCAN, LAK and HSE06, and η here in r²SCAN", "rows": ["O 116 (Ga2Zn) 1.96 -4.06 -3.82 -3.54 -3.98 0.64", "O 93 (Ga2Zn) 2.51 6.23 6.39 5.99 6.55 0.07", "Ga 38 (5 O, was 4 O) 2.52 8.2 -3.5 -3.4 -3.5 0.52", "Ga 26 (4 O) 2.71 -8.3 7.0 6.9 7.2 0.85", "In 19 (5 O) 2.74 -372 184 182 196 0.20", "Zn 68 (4 O) 3.31 21.3 20.6 21.1 20.9 0.86", "Zn 71 (3 O, was 4 O) 3.32 -28.9 -19.1 -19.6 -20.6 0.86", "O 100 (InGa2) 3.35 6.17 4.79 4.26 5.08 0.22", "O 117 (GaZn2) 3.37 5.08 5.15 4.61 5.35 0.20", "O 115 (InGaZn) 3.42 6.12 6.87 6.40 7.04 0.57", "Ga 27 (4 O) 3.42 14.6 14.9 14.9 15.3 0.37", "O 92 (InGaZn) 3.48 -5.37 5.36 4.93 5.56 0.62", "O 129 (InZn2) 3.56 3.53 3.86 3.43 4.11 0.84", "Zn 53 (3 O) 3.58 54.9 53.9 54.8 54.8 0.28", "O 155 (InGaZn2) 3.61 1.52 2.43 2.31 2.48 0.54", "O 153 (InGa2) 3.80 3.79 4.35 4.00 4.52 0.29", "Zn 48 (4 O) 3.80 34.6 39.9 40.7 40.3 0.42"]}, "run_times": ["r²SCAN ground state, with core levels and field gradients, in VASP, 2 runs (168 to 169 atoms): 655 to 924 s each on 16 vCPUs (AMD EPYC).", "LAK ground state, with core levels and field gradients, in VASP (169 atoms): 635 s on 16 vCPUs (Intel Xeon).", "HSE06 ground state, with core levels and field gradients, in VASP (169 atoms): 3,984 s on 16 vCPUs (AMD EPYC)."]}